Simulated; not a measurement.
{"material": "amorphous In₆₁Si₂₅Ga₁₄ oxide", "family": "amorphous oxide semiconductors", "design": {"base": "In", "second": "Ga", "second_percent": 14, "third": "Si", "third_percent": 25, "fourth": null, "fourth_percent": 0}, "nominal_atomic_percent": {"Ga": 5.33, "In": 23.24, "O": 61.9, "Si": 9.52}, "method": "One cell of this glass, which learned potentials quenched from the melt and DFT then relaxed. One cell's values scatter about the glass's. Springs kept the hot anions from pairing. So fast a quench leaves more disorder than a real glass has, and the composition may really crystallise or unmix. VASP then calculated the cells in r²SCAN+rVV10 at one k-point, without spin. A cell counts as relaxed if no force is over 0.15 eV/Å. A learned potential proposes how the ions follow a strain or a field, and directions in which it slides are pinned. That can leave one cell's modulus a fifth too high. The moduli are Voigt's averages, an upper bound. Neighbours are counted within 1.32 times the cation's usual distance to its three nearest anions, and their means are over the cations. The mean bond length averages each kind of bond's median. The formation energy is from the elements' crystals and molecules, whose runs had their own cutoff and k-meshes, with no correction. The electrons' responses are plain r²SCAN's. The spectrum is of independent electrons on a finer mesh, with the empty bands raised by HSE06's shift. Tauc's line is fitted where α is 30,000 to 200,000 per cm, and no gap is given where it ends well below the cells' lowest transitions. The index is at 633 nm, from ε∞ in a finite field, with that spectrum's dispersion.", "check_against_measurements": {"summary": "Against measurements on dense films and bulk glasses of oxides and oxynitrides, this method's mean error, and its root-mean-square error in a change, were: density 1% low and 5% (45 cases); Young's modulus 18% low and 21% (29 cases); index 1% high and 3% (34 cases); dielectric constant κ 3% low and 37% (76 cases); Tauc gap 13% low and 23% (31 cases, and 1 with no value). Over amorphous materials of all sorts, they were 1% high and 2% for 50 bond lengths, and 1% high and 13% for 53 coordination numbers. No formation energy or thermal conductivity was compared.", "properties": {"density": {"bar": "met", "least_change_taken_as_resolved": "12%"}, "Young's modulus": {"bar": "missed, with an error in a change of 21% (23% among films), against a bar of 11% and 64% for predicting no change", "least_change_taken_as_resolved": "26%"}, "refractive index": {"bar": "missed, with an error in a change of 4.1% among films, against a bar of 3.5% and 19% for predicting no change", "least_change_taken_as_resolved": "7%"}, "dielectric constant κ": {"bar": "missed, with an error in a change of 37% (45% among films), against a bar of 15% and 90% for predicting no change", "least_change_taken_as_resolved": "57%"}, "mean bond length": {"bar": "missed, with an error in a change of 2.7% among films, against a bar of 2% and 22% for predicting no change", "least_change_taken_as_resolved": "4%"}, "mean coordination number": {"bar": "missed, with an error in a change of 13% (15% among films), against a bar of 10% and 69% for predicting no change", "least_change_taken_as_resolved": "17%"}}}, "atoms_in_the_cell": {"Ga": 5, "In": 23, "O": 62, "Si": 10}, "density_g_per_cm3": 5.582, "youngs_modulus_gpa": 81.867, "mean_coordination": 5.158, "mean_bond_length_angstrom": 2.019, "formation_energy_ev_per_atom": -2.165, "bulk_modulus_gpa": 104.525, "shear_modulus_gpa": 29.89, "failures": [], "structure_from_the_learned_potential": {"cubic_cell_side_angstrom": 10.863, "positions_angstrom": {"Ga": [[4.531, 10.257, 1.545], [6.521, 4.865, 5.376], [1.56, 1.725, 7.806], [7.998, 5.192, 2.34], [7.519, 9.248, 1.225]], "In": [[8.508, 7.615, 9.628], [9.765, 7.925, 2.74], [8.914, 7.82, 6.36], [10.377, 4.659, 7.85], [6.45, 9.979, 7.404], [4.747, 6.886, 6.773], [2.863, 10.178, 9.319], [2.802, 2.426, 10.809], [5.548, 6.817, 2.52], [4.163, 3.475, 7.579], [0.68, 4.999, 1.786], [3.608, 1.467, 4.752], [1.076, 7.577, 7.886], [10.621, 10.364, 10.531], [1.745, 9.933, 3.447], [9.203, 3.125, 3.974], [9.011, 1.779, 8.543], [5.582, 2.727, 2.46], [3.354, 5.178, 4.324], [2.583, 7.484, 1.042], [9.287, 10.785, 4.34], [6.254, 9.982, 4.115], [5.492, 4.684, 10.723]], "O": [[2.753, 3.919, 9.247], [10.774, 9.351, 3.88], [10.236, 1.578, 3.133], [0.334, 4.947, 9.758], [1.773, 1.113, 9.623], [0.555, 7.123, 1.759], [10.845, 2.624, 7.972], [3.508, 6.566, 2.794], [9.93, 10.705, 8.552], [4.28, 0.635, 0.148], [7.433, 1.173, 7.331], [1.204, 8.975, 9.732], [1.952, 1.187, 3.376], [2.286, 5.415, 0.512], [4.957, 0.617, 2.993], [5.731, 8.937, 2.31], [5.709, 4.416, 8.684], [3.803, 5.125, 6.38], [7.061, 5.814, 6.925], [6.568, 2.179, 10.42], [0.715, 0.195, 1.368], [6.714, 8.29, 10.691], [8.262, 9.608, 2.915], [7.609, 4.447, 4.023], [2.831, 8.052, 6.587], [5.259, 7.616, 8.586], [10.088, 4.202, 5.521], [8.391, 3.839, 8.144], [6.117, 3.22, 6.171], [2.767, 2.322, 6.534], [9.875, 6.742, 4.719], [1.208, 2.87, 1.446], [7.606, 2.464, 1.93], [9.066, 1.33, 10.655], [7.798, 9.569, 5.503], [4.334, 3.336, 0.905], [7.815, 8.542, 7.927], [5.461, 6.181, 4.642], [5.596, 0.697, 5.605], [1.201, 5.166, 3.958], [7.508, 5.753, 9.739], [7.881, 7.013, 2.268], [4.067, 10.209, 7.634], [2.974, 9.326, 1.998], [6.942, 0.11, 1.0], [4.267, 3.302, 3.969], [9.234, 8.86, 0.348], [0.834, 5.846, 6.538], [4.787, 6.619, 0.259], [9.806, 6.751, 8.133], [4.438, 1.895, 8.89], [2.433, 6.545, 9.021], [5.16, 8.848, 5.809], [1.466, 10.771, 7.377], [9.645, 4.458, 2.296], [6.265, 4.88, 1.796], [4.053, 8.926, 10.62], [10.164, 0.576, 6.055], [6.156, 10.656, 9.306], [10.728, 8.87, 6.732], [3.073, 10.278, 5.046], [7.859, 1.652, 4.715]], "Si": [[5.437, 1.093, 9.842], [7.67, 1.496, 0.623], [7.225, 4.957, 8.351], [6.807, 1.752, 5.957], [0.771, 1.533, 2.284], [1.914, 5.23, 9.774], [5.232, 7.881, 10.148], [3.643, 9.422, 6.294], [0.089, 5.531, 5.125], [10.758, 10.435, 7.143]]}}, "structure_relaxed_by_dft": {"cubic_cell_side_angstrom": 10.823, "positions_angstrom": {"Ga": [[4.52, 10.246, 1.544], [6.493, 4.863, 5.354], [1.554, 1.703, 7.779], [7.96, 5.174, 2.298], [7.485, 9.234, 1.235]], "In": [[8.51, 7.581, 9.626], [9.72, 7.898, 2.731], [8.848, 7.753, 6.352], [10.348, 4.628, 7.826], [6.412, 9.895, 7.409], [4.69, 6.856, 6.755], [2.872, 10.132, 9.276], [2.771, 2.391, 10.8], [5.519, 6.806, 2.509], [4.161, 3.444, 7.529], [0.687, 4.989, 1.753], [3.586, 1.472, 4.722], [1.066, 7.538, 7.861], [10.612, 10.326, 10.499], [1.721, 9.886, 3.418], [9.147, 3.111, 3.938], [8.97, 1.755, 8.515], [5.574, 2.743, 2.478], [3.319, 5.183, 4.292], [2.564, 7.489, 0.994], [9.241, 10.737, 4.362], [6.216, 9.946, 4.115], [5.436, 4.655, 10.669]], "O": [[2.772, 3.87, 9.226], [10.72, 9.304, 3.886], [10.182, 1.556, 3.129], [0.357, 4.92, 9.737], [1.752, 1.08, 9.604], [0.554, 7.106, 1.747], [10.809, 2.608, 7.975], [3.473, 6.583, 2.773], [9.917, 10.66, 8.537], [4.263, 0.648, 0.141], [7.395, 1.141, 7.316], [1.229, 8.899, 9.731], [1.938, 1.194, 3.374], [2.313, 5.404, 0.503], [4.94, 0.642, 2.991], [5.7, 8.915, 2.3], [5.672, 4.456, 8.623], [3.767, 5.096, 6.347], [7.09, 5.822, 6.889], [6.562, 2.195, 10.369], [0.722, 0.187, 1.377], [6.709, 8.249, 10.663], [8.205, 9.599, 2.933], [7.55, 4.421, 3.982], [2.798, 8.027, 6.563], [5.297, 7.648, 8.513], [10.037, 4.167, 5.498], [8.357, 3.81, 8.111], [6.093, 3.218, 6.166], [2.743, 2.306, 6.498], [9.816, 6.707, 4.69], [1.186, 2.865, 1.442], [7.598, 2.492, 1.931], [9.059, 1.339, 10.633], [7.754, 9.506, 5.508], [4.315, 3.299, 0.912], [7.852, 8.551, 7.951], [5.432, 6.186, 4.631], [5.545, 0.701, 5.592], [1.183, 5.136, 3.922], [7.5, 5.723, 9.722], [7.837, 7.002, 2.27], [4.077, 10.161, 7.595], [2.955, 9.319, 1.964], [6.908, 0.142, 1.005], [4.241, 3.318, 3.96], [9.217, 8.845, 0.384], [0.835, 5.818, 6.498], [4.762, 6.596, 0.215], [9.786, 6.706, 8.123], [4.448, 1.863, 8.819], [2.47, 6.49, 8.938], [5.127, 8.801, 5.758], [1.479, 10.693, 7.354], [9.613, 4.45, 2.267], [6.219, 4.871, 1.77], [4.055, 8.904, 10.564], [10.141, 0.593, 6.053], [6.15, 10.594, 9.306], [10.666, 8.818, 6.699], [3.046, 10.244, 5.009], [7.811, 1.639, 4.702]], "Si": [[5.434, 1.089, 9.806], [7.66, 1.519, 0.628], [7.214, 4.952, 8.318], [6.765, 1.737, 5.951], [0.757, 1.531, 2.288], [1.943, 5.197, 9.729], [5.234, 7.863, 10.092], [3.62, 9.39, 6.25], [0.073, 5.5, 5.094], [10.723, 10.377, 7.12]]}}, "run_times": ["melt and quench on the learned potential PET-MAD-S 1.6 (with VASP's single points, to correct its pressure), 6 runs (97 to 102 atoms): 2,934 to 8,648 s each on 16 vCPUs (AMD EPYC).", "r²SCAN+rVV10 relaxation in VASP, 6 runs (97 to 102 atoms): 3,279 to 13,604 s each on 16 vCPUs (AMD EPYC, Intel Xeon).", "r²SCAN response to a field in VASP, 4 runs (97 to 102 atoms): 1,081 to 4,396 s each on 16 vCPUs (AMD EPYC, Intel Xeon).", "r²SCAN+rVV10 force constants in VASP, 4 runs (97 to 102 atoms): 1,200 to 2,491 s each on 16 vCPUs (AMD EPYC).", "r²SCAN+rVV10 elastic constants in VASP, 6 runs (97 to 102 atoms): 2,527 to 3,562 s each on 16 vCPUs (AMD EPYC).", "HSE06 levels in VASP, 4 runs (97 to 102 atoms): 220 to 355 s each on 16 vCPUs (AMD EPYC).", "r²SCAN optical spectrum in VASP, 4 runs (97 to 102 atoms): 1,309 to 2,000 s each on 16 vCPUs (AMD EPYC)."]}